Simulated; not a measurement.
{"material": "amorphous SiO₂/largely crystalline HfO₂ with an oxide layer of 75% Sm and 25% Ga", "family": "dipole layers between amorphous silica and largely crystalline hafnia", "design": {"dopant": "Sm", "codopant": "Ga", "share": 25}, "added_cations_1e14_per_cm2": {"Ga": 1.81, "Sm": 5.44}, "method": "Learned potentials made this structure. NEP89 quenched the two films, and PET-MAD relaxed them, and then, with every mass set to 25 u, melted the middle of the stack at 5000 K, held it at 3200 K for 4.5 ps, cooled it to 1400 K in 9 ps and then to 100 K, and relaxed it. r²SCAN in our DFT code at 500 eV (PAW, Γ point, dipole correction) then relaxed it for up to 12 steps, towards 0.12 eV/Å. Atoms tagged 0 stayed where the potentials put them, and those tagged 2 moved as one body. The undoped stacks' and crystalline oxides' values were calculated beforehand in our DFT code, with the same PAW files. A threshold shift is the vacuum step of a blank, which is the same stack with a layer of HfO₂, less this stack's. The learned potential is poor for open 4f shells, so it melted Y in place of Sm, and only the DFT relaxation tells the two apart. There Sm is trivalent, with its 4f electrons held in the core, so their levels are left out of the gap.", "check_against_measurements": "This method missed its check: for six elements, differences between mean shifts were 0.32 V off, where 0.25 was allowed and predicting no change gives 0.44. That supports a large change's direction, and not its size. The other quantities are unchecked. No measured shift was compared for Ga. No measured shift was compared for Sm.", "limits": "There is no silicon channel, gate metal or fixed charge, and the layer was put at the interface by hand. The potentials have no explicit long-range electrostatics. PET-MAD's energies favour large dipoles more than r²SCAN's do, so it probably exaggerates differences between layers. The slab's free faces can set its gap. The melt's height is fixed by an assumed volume for each oxide, which the added thickness mostly repeats.", "note": "This is one small glass. Its step scatters from glass to glass by 0.6 to 1.2 V, depending on the layer, so only the mean of many is a prediction. A state's shares are as our DFT code divides it among the atoms, and another division would give other shares.", "caution": "Some of these results are doubtful; see the notes after them.", "zero_of_the_shifts": "The blank only adds HfO₂ to HfO₂, which should shift nothing, yet its vacuum step lies 0.26 ± 0.05 V from that of the stack with no layer, for an unknown cause. So the zero of these shifts is unsure by about that much, and those from the blank were mostly more negative than the measured ones.", "threshold_shift_of_all_cells_V": {"mean": -0.354, "standard_error": 0.072, "cells": 126, "mean_from_the_stack_with_no_layer": -0.102}, "r2SCAN": {"vacuum_step_hafnia_less_silica_eV": -0.419, "slab_gap_eV": 4.394, "highest_filled_state_shares": {"O": 0.96, "Si": 0.0, "Hf": 0.04, "Sm": 0.0, "Ga": 0.0}, "lowest_empty_state_shares": {"O": 0.67, "Si": 0.17, "Hf": 0.05, "Sm": 0.1, "Ga": 0.01}, "threshold_shift_V": -1.17, "largest_force_left_eV_per_angstrom": 0.096, "dopants": {"Ga": {"effective_coordination_number": 3.94, "oxygen_bond_angstrom": 1.841, "share_of_its_oxygens_on_Si": 0.25, "share_of_its_oxygens_on_Hf": 0.75}, "Sm": {"effective_coordination_number": 5.17, "oxygen_bond_angstrom": 2.323, "share_of_its_oxygens_on_Si": 0.48, "share_of_its_oxygens_on_Hf": 0.56}}, "Si_O_Si_bridges": 41, "oxygens_on_one_Si": 14, "O_O_bonds": 0}, "structure_from_the_learned_potentials": {"cell_angstrom": [10.5, 10.5, 29.0], "elements": "O Si O O Si O O O O O O O Si Si O O Si Si O O Si O O O O O O Si Si O Si Si O Si Si Si O Si O O O Si Si O O O O O Si Si O O Si Si O O O O O O Si O O O O Si O O O O Si O O O O Hf O O Hf O O O O O O O Hf O O O O O O Hf O O O O Hf O O O Hf Hf O O Hf Hf O O O O O O O O Hf O Hf O Hf Hf O Hf O Hf O Hf O Hf Hf O Hf O O Hf O Hf Hf O O Hf O Hf Sm O Sm O O O Sm O O O O O Sm Ga O Ga Sm O Sm O", "tags": "11101010001001110000010010011111101100010101111100010010000101001011001012222211221111222121212211221211112221111112122212222121211121212221121111111111111111111111", "positions_angstrom": [[4.463, 6.275, 10.701], [2.043, 9.924, 13.311], [10.481, 1.093, 10.328], [10.174, 3.996, 5.143], [4.892, 1.918, 11.407], [6.128, 1.006, 5.62], [5.808, 1.592, 10.135], [4.032, 7.667, 8.244], [0.287, 7.834, 7.458], [8.171, 8.088, 7.808], [3.448, 2.314, 10.91], [9.475, 1.37, 5.534], [5.433, 10.312, 6.515], [2.842, 6.324, 11.008], [9.945, 8.98, 9.843], [9.255, 10.207, 12.301], [9.619, 8.668, 8.208], [2.504, 10.096, 6.776], [2.319, 4.42, 5.521], [2.261, 8.677, 5.974], [0.765, 8.012, 5.914], [6.905, 7.032, 9.87], [1.303, 0.606, 6.404], [10.314, 9.224, 5.303], [7.367, 7.267, 16.205], [5.412, 8.695, 6.197], [7.575, 3.194, 5.444], [6.587, 8.656, 16.451], [4.604, 9.408, 11.8], [6.611, 5.613, 12.002], [5.924, 6.798, 11.137], [9.309, 2.168, 10.006], [10.22, 3.575, 9.541], [4.936, 7.294, 6.94], [6.025, 4.497, 13.04], [3.181, 5.445, 13.931], [6.409, 2.52, 7.747], [6.594, 1.3, 8.808], [6.242, 6.45, 7.387], [4.792, 5.174, 13.773], [8.523, 5.543, 8.366], [10.31, 10.095, 11.085], [10.264, 0.127, 6.188], [8.187, 1.356, 9.154], [2.468, 4.058, 14.255], [3.491, 9.131, 12.949], [2.977, 6.457, 15.22], [5.743, 8.241, 11.946], [9.132, 2.937, 5.851], [0.816, 5.0, 5.775], [6.099, 10.469, 7.998], [2.348, 7.707, 10.249], [6.217, 2.586, 6.122], [9.75, 4.507, 8.24], [6.515, 9.276, 17.995], [9.269, 3.171, 7.455], [0.504, 5.069, 7.373], [4.152, 6.164, 6.063], [0.719, 6.55, 5.21], [4.197, 9.492, 10.256], [3.755, 4.588, 6.294], [2.035, 5.11, 10.406], [2.544, 9.824, 8.368], [3.454, 4.271, 7.858], [1.272, 9.919, 11.846], [7.463, 6.754, 8.38], [5.639, 3.041, 12.346], [8.507, 2.776, 11.247], [3.888, 0.28, 6.374], [4.923, 3.544, 5.795], [3.231, 8.64, 9.263], [9.679, 10.195, 7.65], [9.11, 0.609, 20.142], [2.711, 2.409, 21.837], [10.485, 2.401, 22.032], [4.115, 7.65, 22.327], [2.743, 0.652, 23.788], [7.995, 0.653, 23.789], [10.187, 3.959, 18.044], [5.386, 1.138, 16.316], [10.479, 5.897, 22.036], [7.989, 4.152, 23.803], [1.211, 7.63, 20.001], [8.97, 2.177, 18.082], [3.854, 2.467, 18.318], [5.765, 4.359, 16.543], [9.362, 4.148, 22.328], [2.739, 4.149, 23.798], [0.304, 0.646, 23.847], [0.875, 4.324, 16.441], [2.703, 5.895, 21.84], [5.072, 8.752, 15.777], [7.952, 5.895, 21.842], [7.977, 5.69, 19.776], [7.962, 2.411, 21.842], [10.486, 9.396, 22.028], [8.48, 4.337, 16.793], [1.363, 0.676, 19.847], [1.453, 2.4, 23.42], [7.992, 7.648, 23.793], [9.207, 9.381, 18.188], [5.551, 7.655, 23.857], [10.445, 7.76, 18.518], [10.482, 0.615, 18.239], [1.307, 4.382, 19.464], [9.152, 3.989, 20.094], [4.115, 4.152, 22.327], [6.704, 2.403, 23.424], [5.232, 9.4, 22.036], [3.697, 9.732, 17.961], [8.745, 7.671, 20.138], [0.008, 0.704, 16.195], [9.561, 5.941, 18.442], [3.827, 4.264, 20.232], [1.223, 9.404, 18.001], [0.301, 7.649, 23.852], [5.167, 4.194, 18.563], [5.555, 0.652, 23.85], [9.367, 7.646, 22.324], [5.548, 4.152, 23.856], [7.836, 9.529, 19.65], [4.121, 0.653, 22.324], [2.74, 7.648, 23.795], [6.699, 5.901, 23.428], [5.236, 2.404, 22.035], [7.73, 2.342, 19.757], [5.228, 5.903, 22.041], [2.597, 9.467, 19.676], [2.71, 9.399, 21.839], [2.6, 6.01, 19.751], [8.44, 2.627, 13.172], [6.353, 2.469, 18.26], [1.452, 9.396, 23.42], [10.122, 2.181, 13.96], [7.962, 9.399, 21.84], [2.364, 2.518, 19.643], [0.298, 4.147, 23.854], [9.372, 0.648, 22.322], [6.702, 9.4, 23.422], [3.893, 0.592, 20.169], [1.086, 2.334, 18.006], [1.448, 5.896, 23.424], [3.771, 7.676, 20.174], [5.054, 0.701, 18.349], [2.655, 8.597, 16.254], [3.524, 5.445, 17.981], [1.396, 2.393, 15.208], [6.489, 5.989, 18.505], [2.535, 0.788, 14.051], [6.62, 4.088, 20.084], [2.323, 3.38, 9.407], [2.689, 6.301, 12.623], [5.103, 0.441, 12.246], [7.301, 4.09, 13.987], [7.466, 1.328, 14.244], [1.443, 7.02, 17.322], [7.128, 2.652, 16.243], [7.129, 5.605, 16.748], [6.55, 0.588, 19.834], [2.242, 5.49, 16.622], [9.433, 10.299, 14.57], [7.469, 9.65, 15.471], [5.583, 0.058, 14.57], [1.197, 9.127, 14.46]]}, "structure_after_r2SCAN": {"cell_angstrom": [10.5, 10.5, 29.0], "elements": "O Si O O Si O O O O O O O Si Si O O Si Si O O Si O O O O O O Si Si O Si Si O Si Si Si O Si O O O Si Si O O O O O Si Si O O Si Si O O O O O O Si O O O O Si O O O O Si O O O O Hf O O Hf O O O O O O O Hf O O O O O O Hf O O O O Hf O O O Hf Hf O O Hf Hf O O O O O O O O Hf O Hf O Hf Hf O Hf O Hf O Hf O Hf Hf O Hf O O Hf O Hf Hf O O Hf O Hf Sm O Sm O O O Sm O O O O O Sm Ga O Ga Sm O Sm O", "tags": "11101010001001110000010010011111101100010101111100010010000101001011001012222211221111222121212211221211112221111112122212222121211121212221121111111111111111111111", "positions_angstrom": [[4.423, 6.29, 10.737], [1.968, 9.775, 13.211], [10.478, 1.1, 10.266], [10.174, 3.996, 5.143], [4.856, 1.908, 11.382], [6.128, 1.006, 5.62], [5.744, 1.623, 10.084], [4.032, 7.667, 8.244], [0.287, 7.834, 7.458], [8.171, 8.088, 7.808], [3.388, 2.299, 10.973], [9.475, 1.37, 5.534], [5.433, 10.312, 6.515], [2.792, 6.298, 10.996], [9.956, 8.952, 9.813], [9.182, 10.173, 12.162], [9.619, 8.668, 8.208], [2.504, 10.096, 6.776], [2.319, 4.42, 5.521], [2.261, 8.677, 5.974], [0.765, 8.012, 5.914], [6.888, 6.978, 9.876], [1.303, 0.606, 6.404], [10.314, 9.224, 5.303], [7.001, 7.063, 16.14], [5.412, 8.695, 6.197], [7.575, 3.194, 5.444], [6.228, 8.457, 16.401], [4.596, 9.382, 11.712], [6.544, 5.621, 12.074], [5.902, 6.786, 11.151], [9.286, 2.177, 10.036], [10.161, 3.592, 9.56], [4.936, 7.294, 6.94], [5.922, 4.476, 13.059], [2.999, 5.287, 13.91], [6.409, 2.52, 7.747], [6.594, 1.3, 8.808], [6.242, 6.45, 7.387], [4.622, 5.07, 13.744], [8.523, 5.543, 8.366], [10.289, 10.097, 11.011], [10.264, 0.127, 6.188], [8.169, 1.355, 9.183], [2.297, 3.891, 14.244], [3.438, 9.033, 12.798], [2.71, 6.273, 15.194], [5.763, 8.256, 11.91], [9.132, 2.937, 5.851], [0.816, 5.0, 5.775], [6.099, 10.469, 7.998], [2.326, 7.706, 10.249], [6.217, 2.586, 6.122], [9.75, 4.507, 8.24], [6.127, 9.045, 17.952], [9.269, 3.171, 7.455], [0.504, 5.069, 7.373], [4.152, 6.164, 6.063], [0.719, 6.55, 5.21], [4.231, 9.468, 10.171], [3.755, 4.588, 6.294], [2.006, 5.115, 10.308], [2.544, 9.824, 8.368], [3.454, 4.271, 7.858], [1.261, 9.954, 11.742], [7.463, 6.754, 8.38], [5.628, 3.03, 12.294], [8.513, 2.746, 11.304], [3.888, 0.28, 6.374], [4.923, 3.544, 5.795], [3.21, 8.619, 9.25], [9.679, 10.195, 7.65], [8.697, 0.376, 20.086], [2.259, 2.161, 21.786], [10.033, 2.153, 21.981], [3.663, 7.403, 22.276], [2.291, 0.404, 23.737], [7.543, 0.405, 23.737], [9.802, 3.744, 18.004], [4.966, 0.952, 16.329], [10.027, 5.65, 21.985], [7.537, 3.904, 23.752], [0.8, 7.34, 19.937], [8.581, 1.919, 17.99], [3.439, 2.243, 18.246], [5.396, 4.117, 16.503], [8.91, 3.9, 22.276], [2.287, 3.902, 23.746], [-0.148, 0.398, 23.796], [0.502, 4.139, 16.404], [2.251, 5.647, 21.789], [4.716, 8.533, 15.731], [7.5, 5.648, 21.791], [7.57, 5.456, 19.719], [7.51, 2.164, 21.79], [10.034, 9.148, 21.977], [8.102, 4.18, 16.831], [0.953, 0.46, 19.802], [1.001, 2.152, 23.368], [7.54, 7.401, 23.742], [8.813, 9.158, 18.131], [5.099, 7.408, 23.806], [10.041, 7.522, 18.461], [10.114, 0.363, 18.213], [0.898, 4.13, 19.423], [8.735, 3.73, 20.028], [3.663, 3.904, 22.276], [6.252, 2.156, 23.373], [4.78, 9.152, 21.984], [3.324, 9.516, 17.957], [8.331, 7.438, 20.082], [-0.178, 0.336, 16.163], [9.208, 5.7, 18.452], [3.41, 4.011, 20.175], [0.846, 9.156, 18.035], [-0.151, 7.401, 23.801], [4.771, 3.968, 18.507], [5.103, 0.404, 23.798], [8.915, 7.399, 22.273], [5.096, 3.904, 23.805], [7.428, 9.29, 19.595], [3.669, 0.406, 22.272], [2.288, 7.401, 23.743], [6.247, 5.653, 23.376], [4.784, 2.156, 21.983], [7.332, 2.104, 19.715], [4.776, 5.656, 21.99], [2.203, 9.219, 19.643], [2.258, 9.151, 21.788], [2.181, 5.758, 19.715], [8.239, 2.534, 13.21], [5.939, 2.237, 18.258], [1.0, 9.148, 23.368], [9.86, 2.019, 14.076], [7.51, 9.151, 21.789], [1.975, 2.283, 19.594], [-0.154, 3.9, 23.802], [8.92, 0.4, 22.271], [6.25, 9.153, 23.37], [3.466, 0.388, 20.13], [0.703, 2.099, 17.919], [0.996, 5.648, 23.372], [3.356, 7.432, 20.118], [4.659, 0.482, 18.343], [2.3, 8.448, 16.173], [3.104, 5.227, 17.931], [1.218, 2.167, 15.354], [6.089, 5.787, 18.452], [2.537, 0.509, 14.123], [6.211, 3.87, 20.03], [2.245, 3.273, 9.373], [2.553, 6.174, 12.596], [5.029, 0.421, 12.155], [7.149, 4.028, 14.046], [7.206, 1.164, 14.123], [0.972, 6.821, 17.174], [6.862, 2.374, 16.237], [6.713, 5.407, 16.692], [6.147, 0.346, 19.81], [1.861, 5.32, 16.541], [9.131, 10.071, 14.475], [7.107, 9.495, 15.474], [5.139, -0.094, 14.515], [1.017, 8.937, 14.214]]}, "notes_on_the_results": {"known_limit": "Where our DFT code holds a lanthanide's 4f shell in the core, it uses pslibrary's PAW files with an added f projector. That projector was set by agreement with VASP, so a repeat in VASP isn't wholly independent. "}, "run_times": ["melt and quench of 2 cells with the learned potential PET-MAD, 64 runs (164 atoms): 3,313 to 5,301 s each on 4 vCPUs (AMD EPYC, Intel Xeon).", "r²SCAN relaxation in our DFT code, 128 runs (164 atoms): 157 to 1,051 s each on 16 vCPUs (AMD EPYC, Intel Xeon).", "HSE06 single point in our DFT code, 4 runs (164 atoms): 526 to 1,251 s each on 16 vCPUs (AMD EPYC, Intel Xeon)."]}